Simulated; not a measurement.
{"formula": "SrBi3Fe3TiO12", "space_group": "R3", "property": "infrared spectrum", "method": {"name": "r²SCAN+U (U = 2.5 eV on Fe and 1.4 eV on Ti), from the harmonic vibrations at Γ and the Born charges, with those charges from Berry phases, and with the electronic permittivity in HSE06", "program": "dft", "known_error": "In our tests of r²SCAN on 200 measured infrared and Raman lines of 41 crystals, half of the frequencies were within 1.6% and nine in ten within 7%, soft ones worst, but no intensity was compared with a measurement; none of those tests was on a magnet."}, "notes": ["In our tests HSE06's electronic permittivity was 5% below the measured one in MnO, and 7 to 25% below PBEsol+U's in four oxides.", "By symmetry, the optical modes are 19A + 19E, seen in both Raman and infrared spectra.", "Only a few kinds of bond are examined in naming a mode's motion, so it may also stretch others.", "The lines are at their harmonic, transverse frequencies. Stability away from Γ wasn't calculated. Intensities are areas, averaged over directions and for a mole of the formula as it's written. A relative one has the largest as 100. Brackets give the direction of the field that is absorbed. Only the main shares of the kinetic energy are given.", "r²SCAN can greatly overstate the polar distortion of a salt of Pb or Bi, and the frequencies and the static permittivity may then be well off.", "The values leave out spin–orbit coupling.", "The remaining notes are on the crystal's structure and ground state.", "In our tests on oxides, the gap in r²SCAN with a U missed measured ones by 0.5 eV on average, and was about as often too wide as too narrow.", "r²SCAN+U can choose the wrong magnetic order, or give one to a crystal that really has none."], "values": {"infrared_active_lines": 38, "strongest_line_cm-1": 249, "its_intensity_km_per_mol": 5224, "total_intensity_km_per_mol": 25487, "highest_polar_longitudinal_frequency_cm-1": 766, "lines": [{"frequency_cm-1": 55, "symmetry": "E (⊥ c)", "relative_intensity": 0, "raman_active": true, "kinetic_energy": "Bi 86%"}, {"frequency_cm-1": 65, "symmetry": "E (⊥ c)", "relative_intensity": 5, "raman_active": true, "kinetic_energy": "Bi 81%"}, {"frequency_cm-1": 99, "symmetry": "A (∥ c)", "relative_intensity": 0, "raman_active": true, "kinetic_energy": "Bi 73%, Sr 15%"}, {"frequency_cm-1": 101, "symmetry": "A (∥ c)", "relative_intensity": 0, "raman_active": true, "kinetic_energy": "Bi 87%"}, {"frequency_cm-1": 104, "symmetry": "E (⊥ c)", "relative_intensity": 31, "raman_active": true, "kinetic_energy": "Bi 44%, O 26%, Sr 18%"}, {"frequency_cm-1": 122, "symmetry": "A (∥ c)", "relative_intensity": 0, "raman_active": true, "kinetic_energy": "Sr 55%, Bi 36%"}, {"frequency_cm-1": 146, "symmetry": "E (⊥ c)", "relative_intensity": 39, "raman_active": true, "kinetic_energy": "Sr 48%, O 31%"}, {"frequency_cm-1": 157, "symmetry": "A (∥ c)", "relative_intensity": 17, "raman_active": true, "kinetic_energy": "O 39%, Fe 28%, Bi 17%"}, {"frequency_cm-1": 179, "symmetry": "E (⊥ c)", "relative_intensity": 1, "raman_active": true, "kinetic_energy": "O 66%"}, {"frequency_cm-1": 213, "symmetry": "E (⊥ c)", "relative_intensity": 6, "raman_active": true, "kinetic_energy": "O 59%, Fe 33%"}, {"frequency_cm-1": 213, "symmetry": "A (∥ c)", "relative_intensity": 4, "raman_active": true, "kinetic_energy": "Fe 52%, O 40%"}, {"frequency_cm-1": 231, "symmetry": "A (∥ c)", "relative_intensity": 0, "raman_active": true, "kinetic_energy": "O 59%, Fe 33%"}, {"frequency_cm-1": 232, "symmetry": "E (⊥ c)", "relative_intensity": 0, "raman_active": true, "kinetic_energy": "O 70%"}, {"frequency_cm-1": 245, "symmetry": "A (∥ c)", "relative_intensity": 0, "raman_active": true, "kinetic_energy": "O 61%, Fe 30%"}, {"frequency_cm-1": 249, "symmetry": "E (⊥ c)", "relative_intensity": 100, "raman_active": true, "kinetic_energy": "Fe 58%, O 38%"}, {"frequency_cm-1": 255, "symmetry": "A (∥ c)", "relative_intensity": 13, "raman_active": true, "kinetic_energy": "O 82%, Fe 15%"}, {"frequency_cm-1": 267, "symmetry": "A (∥ c)", "relative_intensity": 0, "raman_active": true, "kinetic_energy": "O 60%, Fe 33%"}, {"frequency_cm-1": 269, "symmetry": "E (⊥ c)", "relative_intensity": 35, "raman_active": true, "kinetic_energy": "Fe 55%, O 42%"}, {"frequency_cm-1": 280, "symmetry": "E (⊥ c)", "relative_intensity": 13, "raman_active": true, "kinetic_energy": "Fe 50%, O 45%"}, {"frequency_cm-1": 292, "symmetry": "A (∥ c)", "relative_intensity": 15, "raman_active": true, "kinetic_energy": "O 88%"}, {"frequency_cm-1": 303, "symmetry": "A (∥ c)", "relative_intensity": 43, "raman_active": true, "kinetic_energy": "O 67%, Fe 28%"}, {"frequency_cm-1": 318, "symmetry": "E (⊥ c)", "relative_intensity": 28, "raman_active": true, "kinetic_energy": "O 62%, Ti 33%"}, {"frequency_cm-1": 331, "symmetry": "E (⊥ c)", "relative_intensity": 6, "raman_active": true, "kinetic_energy": "O 96%"}, {"frequency_cm-1": 336, "symmetry": "A (∥ c)", "relative_intensity": 23, "raman_active": true, "kinetic_energy": "Ti 49%, O 25%, Fe 24%"}, {"frequency_cm-1": 363, "symmetry": "E (⊥ c)", "relative_intensity": 5, "raman_active": true, "kinetic_energy": "O 91%"}, {"frequency_cm-1": 374, "symmetry": "E (⊥ c)", "relative_intensity": 5, "raman_active": true, "kinetic_energy": "O 94%"}, {"frequency_cm-1": 407, "symmetry": "E (⊥ c)", "relative_intensity": 1, "raman_active": true, "kinetic_energy": "O 95%"}, {"frequency_cm-1": 435, "symmetry": "A (∥ c)", "relative_intensity": 5, "raman_active": true, "kinetic_energy": "O 88%"}, {"frequency_cm-1": 445, "symmetry": "E (⊥ c)", "relative_intensity": 3, "raman_active": true, "kinetic_energy": "O 88%", "motion": "stretches Fe–O"}, {"frequency_cm-1": 465, "symmetry": "E (⊥ c)", "relative_intensity": 0, "raman_active": true, "kinetic_energy": "O 94%", "motion": "stretches Fe–O"}, {"frequency_cm-1": 478, "symmetry": "A (∥ c)", "relative_intensity": 0, "raman_active": true, "kinetic_energy": "O 91%"}, {"frequency_cm-1": 515, "symmetry": "A (∥ c)", "relative_intensity": 2, "raman_active": true, "kinetic_energy": "O 90%"}, {"frequency_cm-1": 517, "symmetry": "E (⊥ c)", "relative_intensity": 36, "raman_active": true, "kinetic_energy": "O 97%", "motion": "stretches Fe–O"}, {"frequency_cm-1": 546, "symmetry": "A (∥ c)", "relative_intensity": 10, "raman_active": true, "kinetic_energy": "O 98%", "motion": "stretches Fe–O"}, {"frequency_cm-1": 547, "symmetry": "E (⊥ c)", "relative_intensity": 34, "raman_active": true, "kinetic_energy": "O 80%, Ti 18%", "motion": "stretches Ti–O and Fe–O"}, {"frequency_cm-1": 636, "symmetry": "A (∥ c)", "relative_intensity": 0, "raman_active": true, "kinetic_energy": "O 97%", "motion": "stretches Fe–O"}, {"frequency_cm-1": 670, "symmetry": "A (∥ c)", "relative_intensity": 3, "raman_active": true, "kinetic_energy": "O 95%", "motion": "stretches Fe–O"}, {"frequency_cm-1": 752, "symmetry": "A (∥ c)", "relative_intensity": 5, "raman_active": true, "kinetic_energy": "O 95%", "motion": "stretches Ti–O and Fe–O"}]}, "structure": {"cell": {"a": 5.583, "c": 27.643}, "sites": [["Sr", "3a", 0, 0, -0.0003], ["Bi", "3a", 0, 0, 0.2378], ["Bi", "3a", 0, 0, 0.4873], ["Bi", "3a", 0, 0, 0.7373], ["Fe", "3a", 0, 0, 0.1281], ["Fe", "3a", 0, 0, 0.3762], ["Fe", "3a", 0, 0, 0.8796], ["Ti", "3a", 0, 0, 0.6237], ["O", "9b", 0, 0.5632, 0.2592], ["O", "9b", 0.1088, 0.3507, 0.8448], ["O", "9b", 0.1145, 0.7676, 0.0932], ["O", "9b", 0.1272, 0.3556, 0.3441]], "relaxed_in": "r²SCAN+U (U = 2.5 eV on Fe and 1.4 eV on Ti)", "starting_structure": "a calculated one from the Materials Project"}, "ground_state": {"method": "r²SCAN+U", "program": "dft", "energy_above_hull_meV_per_atom": 17, "magnetic_order": "antiferromagnetic"}, "notes_on_the_results": {"notes": ["The Born charges, as means over directions and each element's atoms, are 2.70 for Sr, 4.59 for Bi, 4.06 for Fe, 5.64 for Ti and −2.86 for O. A line's dipole needn't follow from the mean Born charges, since their principal values run from 3.34 to 4.83 for Fe and from −4.73 to −1.65 for O."]}, "run_times": {"this_property": ["r²SCAN+U finite-difference Γ-point phonons with their ground state (40 atoms, 49 k-points, spin-polarised): 52 min on 16 vCPUs (AMD EPYC).", "r²SCAN+U single point with Berry-phase polarisation, 41 runs (40 atoms, 6×6×6 k-mesh, spin-polarised): 96 s to 8.9 min each on 16 vCPUs, summing to 2.7 h.", "HSE06 single point (40 atoms, 16 k-points, spin-polarised): 75 s on 16 vCPUs (AMD EPYC).", "HSE06 DFPT permittivity and Born charges with their ground state (40 atoms, 16 k-points, further k-points of its own for the field's response, spin-polarised): 27 min on 32 vCPUs (Intel Xeon).", "Together these used 73 vCPU-hours."]}}